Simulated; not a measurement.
{"formula": "CsPu2Cl7", "space_group": "Cmmm", "property": "magnetic ground state among collinear orders", "method": {"name": "r²SCAN+U (U = 1 eV on Pu)", "program": "dft", "known_error": "Our tests don't give its error for the magnetic order of a compound of Np or Pu, and it can choose the wrong order, or give one to a crystal that really has none."}, "notes": ["The moments are spins alone, and a site's is that within a sphere whose radius is about 0.4 of its atom's shortest bond.", "The values with spin–orbit coupling rest on a further run, with no atom moved and the spins started along c. All the others leave it out. A small change in an actinide's spin doesn't show that the coupling matters little.", "The moments on plutonium are the spins alone, without the orbital moment, which opposes the spin and is usually as large or larger. The real moments on plutonium, and their order, may be quite different, or they may vanish. With five 5f electrons plutonium's real moment is about 1 μB at most, and with six it is zero, so a larger spin here doesn't mean a larger real moment.", "With spin–orbit coupling a gap in r²SCAN+U is usually too narrow, so it needn't be nearer the real one than the gap without."], "caution": "Some of these results are doubtful; see the notes after them.", "values": {"magnetic_order": "antiferromagnetic", "kind_of_order_is_decided_in_this_method": true, "net_moment_μB_per_formula_unit": 0.0, "site_moments_μB": {"Pu": [4.72, -4.72]}, "with_spin_orbit": {"sizes_of_spin_moments_μB": {"Pu": 4.55}}, "without_it_on_the_same_k_points": {"sizes_of_spin_moments_μB": {"Pu": 4.72}}, "list_of_orders": [{"order": "the ground state's order (spins opposed in half of the Pu–Pu pairs at 4.62 Å, all at 5.45 Å and none at 5.53 Å)", "energy_meV_per_magnetic_atom": -3.6}, {"order": "spins opposed in none of the Pu–Pu pairs at 4.62 Å, all at 5.45 Å and none at 5.53 Å", "energy_meV_per_magnetic_atom": -3.5}, {"order": "spins opposed in all of the Pu–Pu pairs at 4.62 Å, all at 5.45 Å and none at 5.53 Å", "energy_meV_per_magnetic_atom": -3.5}, {"order": "spins opposed in all of the Pu–Pu pairs at 4.62 Å, all at 5.45 Å and all at 5.53 Å", "energy_meV_per_magnetic_atom": -2.9}, {"order": "parallel spins", "energy_meV_per_magnetic_atom": 0}]}, "structure": {"cell": {"a": 8.704, "b": 14.147, "c": 5.452}, "sites": [["Cs", "2a", 0, 0, 0], ["Pu", "4j", 0, 0.3046, 0.5], ["Cl", "2c", 0.5, 0, 0.5], ["Cl", "4i", 0, 0.292, 0], ["Cl", "8q", 0.1874, 0.1406, 0.5]], "relaxed_in": "r²SCAN+U (U = 1 eV on Pu)", "starting_structure": "a calculated one from the Open Quantum Materials Database"}, "ground_state": {"method": "r²SCAN+U", "program": "dft", "energy_above_hull_meV_per_atom": 6}, "notes_on_the_results": {"notes": ["By their coarse meshes of k-points, the list's energies can be several meV off.", "Spins are opposed in half of the Pu–Pu pairs at 4.62 Å and in all at 5.45 Å. The spins form (111) layers 1.7 to 2.7 Å apart, two up and two down. The pairs that Cl bridges at over 140° are Pu–Cl–Pu at 5.45 Å (173°), all opposed; and Pu–Cl–Pu at 5.53 Å (180°), all parallel.", "This is the lowest state found from 12 collinear starts. The list's distances and energies, per Pu, are from rougher runs with fewer k-points, on the structure relaxed from parallel spins. With the full k-points, and relaxed only where that promised a gain, this state lies 3.5 meV per Pu below parallel spins. Relaxing this order promised next to no gain, so its structure is the one to which the parallel start relaxed. The list leaves out further states, from −2.9 up.", "The electrons with a U may settle in several states, and this is the lowest that a search found in this cell. A run that starts from free atoms' orbitals, with high parallel spins, ends instead in another insulating state. That lies 26 meV per atom above the lowest state that a search of the orbitals finds, with both on a starting guess that a learned potential had relaxed and DFT hadn't."]}}